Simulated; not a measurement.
{"formula": "Ca3Ni2Sn7", "space_group": "Cmmm", "property": "electric field gradients and quadrupole couplings", "method": {"name": "r²SCAN", "program": "our DFT code", "known_error": "In our tests on 74 crystals, 83 quadrupole couplings of various elements lay typically 10% from the measured ones, and within 25% four times in five, though small ones can be far off."}, "notes": ["The gradients are for atoms at rest. Vzz is the tensor's principal value of largest size. A coupling is the size of eQVzz/h, for the isotope's tabulated quadrupole moment Q (Stone, IAEA, INDC(NDS)-0833, 2021). A site's number counts its element's sites in the structure's order.", "Spin–orbit coupling is left out, which can move the gradients at and beside Sn. In our tests it moved some heavy elements' by next to nothing, and Bi's in Bi₂Se₃ by over half.", "The gradient at Ni is less sure than the known error says. In our repeats of gradients over 0.3 × 10²¹ V/m² that passed our other checks, our DFT code's and VASP's sizes differed by over a quarter at 17 of 48 sites of Ni and 12 of 44 of Ir, against 4% of all others."], "caution": "Some of these results are doubtful; see the notes after them.", "values": {"sites": {"Ca1": {"Vzz_1e21_V_per_m2": -0.27, "asymmetry": 0.99, "isotope": "43Ca", "quadrupole_coupling_size_MHz": 0.265, "highest_NQR_line_MHz": 0.051}, "Ca2": {"Vzz_1e21_V_per_m2": -0.35, "asymmetry": 0.42, "Vzz_axis": "along a", "isotope": "43Ca", "quadrupole_coupling_size_MHz": 0.344, "highest_NQR_line_MHz": 0.072}, "Ni": {"Vzz_1e21_V_per_m2": -1.43, "asymmetry": 0.37, "isotope": "61Ni", "quadrupole_coupling_size_MHz": 5.6, "highest_NQR_line_MHz": 2.86}, "Sn1": {"Vzz_1e21_V_per_m2": 11.6, "asymmetry": 0.13}, "Sn2": {"Vzz_1e21_V_per_m2": 10.7, "asymmetry": 0.2}, "Sn3": {"Vzz_1e21_V_per_m2": 20.6, "asymmetry": 0.24}, "Sn4": {"Vzz_1e21_V_per_m2": 17.7, "asymmetry": 0.15}}}, "structure": {"cell": {"a": 4.548, "b": 27.603, "c": 4.613}, "sites": [["Ca", "2a", 0, 0, 0], ["Ca", "4j", 0, 0.316, 0.5], ["Ni", "4i", 0, 0.1288, 0], ["Sn", "2c", 0.5, 0, 0.5], ["Sn", "4i", 0, 0.2183, 0], ["Sn", "4i", 0, 0.4116, 0], ["Sn", "4j", 0, 0.0888, 0.5]], "relaxed_in": "r²SCAN", "starting_structure": "a calculated one from the Alexandria database"}, "ground_state": {"method": "r²SCAN", "program": "our DFT code", "energy_above_hull_meV_per_atom": 31, "magnetic_order": "none"}, "notes_on_the_results": {"notes": ["At Ca1, a coarser mesh of k-points changes the gradient by 9%.", "At Ni, Sn1, Sn2, Sn3 and Sn4, a coarser mesh of k-points may change the gradient by up to a quarter, or by 0.04 × 10²¹ V/m² where it is small.", "Where the asymmetry is near 1, Vzz's sign and axis say little."]}, "run_times": {"this_property": ["Our DFT code, r²SCAN single point with electric field gradients, 2 runs (12 atoms): 14 s (432 k-points) and 23 s (630 k-points) on 16 vCPUs (AMD EPYC)."]}}